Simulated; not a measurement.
{"formula": "LaInSn2", "space_group": "P4/mmm", "property": "Bader charges", "method": {"name": "r²SCAN, with Bader's analysis of the density", "program": "our DFT code", "known_error": "In our tests on over 100 crystals, our DFT code's and VASP's mean charges of an element differed by 0.01 e in the median, and by about 0.3 e at most, in perchlorates, where our DFT code's match a calculation with all the electrons."}, "notes": ["A Bader charge is not an oxidation state: in a salt it's usually smaller, and in an alloy it also counts how the atoms share the space.", "Our own script averages the atoms' charges, and gives any maximum of the density on a bond between two like atoms of a non-metal or metalloid to those atoms.", "Electrons between the atoms, as in an electride, count as an atom's unless the density has a maximum there.", "The values leave out spin–orbit coupling."], "structure": {"cell": {"a": 4.807, "c": 4.751}, "sites": [["La", "1a", 0, 0, 0], ["In", "1c", 0.5, 0.5, 0], ["Sn", "2e", 0, 0.5, 0.5]], "relaxed_in": "r²SCAN", "starting_structure": "a calculated one from the Open Quantum Materials Database"}, "values": {"mean_charges_e": {"La": 1.31, "In": -0.22, "Sn": -0.54}, "mean_basin_volumes_Å3": {"La": 23.2, "In": 26.6, "Sn": 30.0}}, "ground_state": {"method": "r²SCAN", "program": "our DFT code", "energy_above_hull_meV_per_atom": 0, "magnetic_order": "none"}, "run_times": {"this_property": ["Our DFT code, r²SCAN single point with Bader charges (4 atoms, 1,936 k-points): 20 s on 4 vCPUs (AMD EPYC)."]}}